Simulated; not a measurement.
{"formula": "TiWCr2", "space_group": "Fm-3m", "property": "optical response and colour of a metal", "method": {"name": "r²SCAN", "program": "dft", "known_error": "In our tests on 21 metals, its reflectance near 633 nm missed the measured one by 4 percentage points in the median, but by 19 to 28 in copper, TiN and AuAl₂, and in an earlier test by 38 in VN."}, "notes": ["The spectrum is that of independent particles, without local fields or spin–orbit coupling. The free electrons' damping isn't calculated, but taken as 0.1 eV. The transitions between bands are smeared by 0.1 eV, and their lifetimes, which would smooth peaks and dips, are left out.", "A reflectance is a flat surface's at normal incidence, and the colour is that of its mirror reflection in daylight. They and ε are means over polarisations. The film is free-standing and has that mean ε, and the sunlight is AM1.5G. The sphere is far smaller than the wavelength, and a value for a range is a mean over photon energy.", "These are the figures of the magnetic order that is given, and can change much with that order. The plasma energy and colour can be far off if the moments are false.", "The lowest plasmon is taken as the first energy at which ε₁ rises through zero with an ε₂ under 2, or under 5 if that zero is sharp. The strongest peak of energy loss can lie far higher. Over 8 eV ε₁ often grazes zero, so the plasmon can be many eV wide, and another zero could have counted. Its energy hasn't been tested against measurement.", "The remaining notes are on the crystal's structure and ground state.", "r²SCAN puts the magnetic metals Cr, Fe and Co too low in energy beside many of their compounds, so one that has been made can seem unstable, most of all where that element is among its competing phases.", "r²SCAN can give a metal moments that are too large, or that the real one lacks, and can choose the wrong order."], "values": {"unscreened_plasma_energy_of_free_electrons_eV": 5.65, "lowest_plasmon_eV": 10.71, "interband_onset_eV": null, "reflectance_percent": {"450 nm": 58, "550 nm": 57, "633 nm": 54, "650 nm": 53}, "permittivity_at_633_nm": {"ε1": 19, "ε2": 27}, "interband_ε2": {"0.5 eV": 37, "0.75 eV": 20, "1 eV": 9.7, "1.25 eV": 9.3, "1.5 eV": 14, "2 eV": 27, "3 eV": 30, "5 eV": 15}, "colour_CIELAB": {"L*": 80, "a*": -2, "b*": -2, "C*": 3}, "sunlight_absorbed_by_an_opaque_piece_percent": 43, "daylight_through_a_10_nm_film_percent": 13, "absorption_of_a_small_sphere_in_water_um2_per_um3": {"400 to 700 nm": 7.1, "700 to 1350 nm": 5.7}, "mean_interband_ε2_from_800_to_2500_nm": 16}, "structure": {"cell": {"a": 6.058}, "sites": [["Ti", "4a", 0, 0, 0], ["W", "4b", 0.5, 0.5, 0.5], ["Cr", "8c", 0.25, 0.25, 0.25]], "relaxed_in": "r²SCAN", "starting_structure": "a calculated one from the Alexandria database"}, "ground_state": {"method": "r²SCAN", "program": "dft", "energy_above_hull_meV_per_atom": 125, "magnetic_order": "ferromagnetic"}, "notes_on_the_results": {"notes": ["The mean ε₁ first rises through zero at 1.18 eV, but with an ε₂ of 11 that is too damped to count as a plasmon. The lowest zero that is sharp, or has little loss, is the plasmon at 10.71 eV.", "Up to 8 eV, the mean ε₂ of the transitions between bands has local peaks of 34 at 2.4 eV and 24 at 4.6 eV. It is already over 1 at 0.3 eV, the lowest energy that is looked at, so no onset is given. A clear window, in which it stays under 1 just above the plasmon, is looked for only where the plasmon lies under 5 eV.", "Between 0.5 and 5 eV, a small sphere of it in water absorbs with its most prominent peak at 1.15 eV, where its cross-section for each volume is 10 μm² per μm³ and ε is −1.7 + 12i. By 5 eV that cross-section has risen further, to 24. The sphere's plasmon needs ε₁ near −3.5 and a small ε₂."]}, "run_times": {"this_property": ["r²SCAN single point with independent-particle optics (4 atoms, 16×16×16 k-mesh, 66 bands, k·p interpolation between the k-points, spin-polarised): 54 s on 4 vCPUs (AMD EPYC)."]}}